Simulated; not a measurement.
{"formula": "Ba3Ag3Ga", "space_group": "C2/m", "property": "electric field gradients and quadrupole couplings", "method": {"name": "r²SCAN", "program": "dft", "known_error": "In our tests on 74 crystals, 83 quadrupole couplings of various elements lay typically 10% from the measured ones, and within 25% four times in five, though small ones can be far off."}, "notes": ["The gradients are for atoms at rest. Vzz is the tensor's principal value of largest size. A coupling is the size of eQVzz/h, for the isotope's tabulated quadrupole moment Q (Stone, IAEA, INDC(NDS)-0833, 2021). A site's number counts its element's sites in the structure's order."], "caution": "Some of these results are doubtful; see the notes after them.", "structure": {"cell": {"a": 12.433, "b": 4.73, "c": 16.642, "beta": 109.28}, "sites": [["Ba", "4i", 0.0291, 0, 0.3922], ["Ba", "4i", 0.1031, 0, 0.9209], ["Ba", "4i", 0.2448, 0, 0.2389], ["Ag", "4i", 0.3219, 0, 0.4608], ["Ag", "4i", 0.4005, 0, 0.9205], ["Ag", "4i", 0.4514, 0, 0.7596], ["Ga", "4i", 0.2525, 0, 0.601]], "relaxed_in": "r²SCAN", "starting_structure": "a calculated one from the Alexandria database"}, "values": {"sites": {"Ba1": {"Vzz_1e21_V_per_m2": 6.62, "asymmetry": 0.73, "isotope": "137Ba", "quadrupole_coupling_size_MHz": 37.8, "highest_NQR_line_MHz": 20.5}, "Ba2": {"Vzz_1e21_V_per_m2": 3.28, "asymmetry": 0.21, "isotope": "137Ba", "quadrupole_coupling_size_MHz": 18.7, "highest_NQR_line_MHz": 9.42}, "Ba3": {"Vzz_1e21_V_per_m2": 5.12, "asymmetry": 0.52, "isotope": "137Ba", "quadrupole_coupling_size_MHz": 29.2, "highest_NQR_line_MHz": 15.2}, "Ag1": {"Vzz_1e21_V_per_m2": 10.5, "asymmetry": 0.7}, "Ag2": {"Vzz_1e21_V_per_m2": 5.84, "asymmetry": 0.91}, "Ag3": {"Vzz_1e21_V_per_m2": -8.73, "asymmetry": 0.65}, "Ga": {"Vzz_1e21_V_per_m2": 3.29, "asymmetry": 0.18, "Vzz_axis": "along c", "isotope": "69Ga", "quadrupole_coupling_size_MHz": 13.6, "highest_NQR_line_MHz": 6.84}}}, "ground_state": {"method": "r²SCAN", "program": "dft", "energy_above_hull_meV_per_atom": 47, "magnetic_order": "none"}, "notes_on_the_results": {"notes": ["By Löwdin's projections, Ga's p orbital along the axis of Vzz holds 0.78 electrons, and the two across it 0.86 each on average. These counts move charge from anions to cations, so they compare only between sites with like neighbours, and to about 0.03 electron. In our tests an imbalance of under 0.2 electron followed the gradient poorly.", "At Ba1, Ba2, Ba3, Ag1, Ag2 and Ag3, a coarser mesh of k-points may change the gradient by up to a quarter, or by 0.04 × 10²¹ V/m² where it is small.", "Where the asymmetry is near 1, Vzz's sign and axis say little."]}, "run_times": {"this_property": ["r²SCAN single point with electric field gradients, 2 runs (14 atoms): 38 s (225 k-points) and 52 s (432 k-points) on 16 vCPUs (Intel Xeon).", "r²SCAN single point (14 atoms, 225 k-points): 33 s on 16 vCPUs (Intel Xeon).", "Together these used 33 vCPU-minutes."]}}